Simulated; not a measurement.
{"formula": "K3YF6", "space_group": "P2_1/c", "property": "elastic stiffness", "method": {"name": "r²SCAN, from the stresses under strains of about 1% with the atoms relaxed, at 0 K", "program": "dft", "known_error": "In our tests of r²SCAN on semiconductors and insulators without moments, the bulk modulus was typically 6% from the measured one (167 crystals), and the shear modulus 4%, mostly too high (57)."}, "notes": ["The constants are the independent ones, in Voigt's notation, with x along a and y in the plane of a and b.", "The first three moduli are a polycrystal's, as Hill's means of Reuss's and Voigt's bounds, and they give the sound speeds and the Debye temperature. The hydrostatic bulk modulus is a single crystal's, in the limit of zero pressure. The minimum conductivity is Cahill's estimate of what vibrations alone would carry in the same solid fully disordered, at high temperature, and isn't the crystal's.", "An elastically stable crystal can still have unstable vibrations.", "The remaining notes are on the crystal's structure and ground state.", "The gap of a halide in r²SCAN is typically 25 to 35% too narrow, by our tests."], "structure": {"cell": {"a": 6.291, "b": 6.57, "c": 10.805, "beta": 124.17}, "sites": [["K", "2a", 0, 0, 0], ["K", "4e", 0.2224, 0.0556, 0.7426], ["Y", "2d", 0.5, 0, 0.5], ["F", "4e", 0.1706, 0.1786, 0.4496], ["F", "4e", 0.2507, 0.7328, 0.4225], ["F", "4e", 0.3965, 0.0643, 0.2751]], "relaxed_in": "r²SCAN", "starting_structure": "a calculated one from the Materials Project"}, "values": {"bulk_modulus_GPa": 34.5, "shear_modulus_GPa": 14.0, "young_modulus_GPa": 37.1, "poisson_ratio": 0.32, "elastically_stable": true, "elastic_constants_GPa": {"C11": 53.0, "C12": 31.1, "C13": 21.6, "C22": 63.7, "C23": 21.2, "C33": 51.4, "C44": 14.4, "C55": 10.7, "C66": 16.7, "C15": 0.1, "C25": -2.3, "C35": 5.6, "C46": -1.6}, "density_g_per_cm3": 2.88, "hydrostatic_bulk_modulus_GPa": 34.0, "bulk_modulus_bounds_GPa": [34.0, 35.1], "shear_modulus_bounds_GPa": [13.4, 14.6], "universal_anisotropy_index": 0.48, "bulk_over_shear_modulus": 2.46, "young_moduli_along_x_y_z_GPa": [34.9, 42.5, 37.6], "linear_compressibilities_along_x_y_z_per_TPa": [9.73, 6.28, 13.4], "longitudinal_sound_speed_km_per_s": 4.3, "transverse_sound_speed_km_per_s": 2.21, "mean_sound_speed_km_per_s": 2.47, "debye_temperature_K": 279, "minimum_lattice_thermal_conductivity_W_per_m_K": 0.69}, "ground_state": {"method": "r²SCAN", "program": "dft", "energy_above_hull_meV_per_atom": 22, "magnetic_order": "none"}, "run_times": {"this_property": ["r²SCAN relaxation in a fixed cell for the elastic constants, 7 runs (20 atoms, 60 k-points): from 9 s (3 steps) to 21 s (5 steps) on 16 vCPUs, summing to 1.7 min.", "r²SCAN relaxation in a fixed cell for the elastic constants (20 atoms, 60 k-points, 4 steps): 3 s on one H100 GPU.", "r²SCAN relaxation in a fixed cell for the elastic constants (20 atoms, 60 k-points, 2 steps): 22 s on 4 vCPUs (Intel Xeon 6975P-C).", "Together these used 28 vCPU-minutes and 3 s of an H100."]}}